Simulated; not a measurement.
{"formula": "Ba(OH)2·H2O", "space_group": "Pmc2_1", "property": "large polarons", "method": {"name": "r²SCAN+rVV10, by Fröhlich's model and Feynman's solution of it, from the band masses, the Born charges and the vibrations at Γ, with the response to a field in r²SCAN", "program": "dft", "known_error": "In our tests on six simple semiconductors and halides, the electrons' coupling lay within 20% of the value that follows from measurements in five (listed by Devreese, arXiv:cond-mat/0004497) and was half of it in CuCl (whose measured phonon we took from memory), and holes, edges of d or f bands and compounds of Pb, Bi or Po weren't tested."}, "notes": ["Masses are in electron masses, at the polar phonons' energy from each band edge, and α is the Fröhlich coupling. The model leaves out short-range forces, which can trap a carrier whatever its α.", "Here k is in the reciprocal vectors of the cell that is given.", "The remaining notes are on the crystal's structure and ground state.", "The gap in r²SCAN+rVV10 is typically 20 to 30% too narrow, by our tests."], "caution": "Some of these results are doubtful; see the notes after them.", "values": {"electron_frohlich_coupling": 2.96, "electron_polaron_binding_meV": 158, "electron_polaron_mass_m_e": 0.94, "hole_frohlich_coupling": null, "hole_polaron_binding_meV": null, "hole_polaron_mass_m_e": null, "mean_longitudinal_polar_phonon_meV": 51}, "structure": {"cell": {"a": 3.914, "b": 6.259, "c": 6.77}, "sites": [["Ba", "2a", 0, 0.1503, 0], ["O", "2a", 0, 0.2925, 0.3934], ["O", "2b", 0.5, 0.0613, 0.7176], ["O", "2b", 0.5, 0.4717, 0.0336], ["H", "2b", 0.5, 0.1916, 0.6407], ["H", "2b", 0.5, 0.4843, 0.1759], ["H", "4c", 0.2004, 0.3732, 0.448]], "relaxed_in": "r²SCAN+rVV10", "starting_structure": "a calculated one from the Materials Project"}, "ground_state": {"method": "r²SCAN+rVV10", "program": "dft", "energy_above_hull_meV_per_atom": 0, "magnetic_order": "none"}, "notes_on_the_results": {"notes": ["ε∞ is 2.73 and ε₀ is 7.93, and 1/ε∞ − 1/ε₀, as a mean over directions, is 0.239. The longitudinal polar modes that screen most lie between 30 and 132 meV. One mean stands for them only roughly.", "Electrons, at Γ: the conductivity mass is 0.51, and α uses ⟨√m⟩² = 0.51. Summed over the polar modes, α is 2.96, and with a mean phonon of 51 meV the length √(ħ/2mω) is 12.1 Å. The polaron is bound by 158 meV, and its mass is 0.94.", "Holes, at the zone-boundary point k = (0.5, 0.5, 0): the conductivity mass is 2.1, and α uses ⟨√m⟩² = 2.4. Summed over the polar modes, α is 6.44, and with a mean phonon of 50 meV the length √(ħ/2mω) is 5.6 Å. The polaron is bound by 369 meV, and its mass is 38. With the band's anisotropy, the coupling is taken to add to the polaron's mass as α = 7.25 would in a round band. By direction and band, the masses run from about 1.2 to 5.5 or more, so one mass stands for them only roughly. The polaron's binding and mass are unsure, since so strongly coupled a carrier may well trap itself and hop, which a large polaron's model doesn't describe. None of these numbers for the holes counts as a value, since in r²SCAN+rVV10 another valley at a point near k = (0, 0.5, 0), or a flat stretch of the band, lies within 0.05 eV of their edge, and the model leaves that out."]}, "run_times": {"this_property": ["r²SCAN+rVV10 finite-difference Γ-point phonons with their ground state (16 atoms, 54 k-points): 59 s on 16 vCPUs (AMD EPYC).", "r²SCAN DFPT permittivity and Born charges with their ground state (16 atoms, 54 k-points, further k-points of its own for the field's response): 10 s on 16 vCPUs (AMD EPYC).", "r²SCAN+rVV10 single point with band energies, 2 runs (16 atoms, 54 k-points, bands at 56 k-points): 8 s each on 16 vCPUs (AMD EPYC).", "r²SCAN+rVV10 single point with band energies, 2 runs (16 atoms, 54 k-points, bands at 11 k-points): 9 to 10 s each on 4 vCPUs (AMD EPYC).", "Together these used 24 vCPU-minutes."]}}